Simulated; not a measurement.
{"series": "A free film of a compound in the phase monoclinic (P2₁/c) with (001) faces, 6 layers of cations thick, at its crystal's own lattice, with 2 × (HF taken up) on each face of the cell", "what_changes": "the compound", "about": "These values are gathered from the members' own records, and the series may have further members that aren't given here. A pair of members is compared in the methods that have both. The methods disagree on it if two put it in opposite orders, each by more than any stated margin, and it's otherwise too close to tell if one is within that margin. Signs are counted likewise. A percentage is null where the mean size is within the margin. Agreement between methods doesn't show that they're right.", "quantities": [{"quantity": "the mean surface energy of its two faces, against free HF at 0 K, in J/m²", "methods_and_checks": ["Single points, in VASP unless another code is named, on r²SCAN+rVV10 structures that the learned potential PET-MAD searched, at 0 K with static nuclei. One-shot HSE06 is HSE06's energy and levels on r²SCAN+rVV10's orbitals, without self-consistency. It hasn't been checked against measurements. A search with twice the effort, from another seed, found a lower form, by over 0.02 J/m², in 3 of 34 films with an ending or moved ions that keep their phase. The largest gain was 0.09 J/m², or 8% of their mean surface energy. The records give the forms so found, but a film with no such start may have missed as much."], "members": [{"member": "HfO2", "r²SCAN+rVV10": -0.692, "r²SCAN": -0.791, "PBEsol": -0.693, "LDA": -0.912, "one-shot HSE06": -0.678, "HSE06": -0.683}, {"member": "ZrO2", "r²SCAN+rVV10": -0.698, "r²SCAN": -0.788, "PBEsol": -0.672, "LDA": -0.876, "one-shot HSE06": -0.672, "HSE06": -0.678}, {"member": "Hf0.5Zr0.5O2", "r²SCAN+rVV10": -0.698, "r²SCAN": -0.794, "PBEsol": -0.679, "LDA": -0.885, "one-shot HSE06": -0.676, "HSE06": -0.681}], "agreement": {"margin": 0.02, "all methods": {"on_each_member's_sign": {"agree": 3, "disagree": 0}, "on_each_pair's_order": {"agree": 0, "disagree": 0, "too_close_to_tell": 3}}, "r²SCAN against r²SCAN+rVV10": {"on_each_member's_sign": {"agree": 3, "disagree": 0}, "on_each_pair's_order": {"agree": 0, "disagree": 0, "too_close_to_tell": 3}, "mean_difference": -0.095, "mean_absolute_difference_as_percent_of_the_mean_size": 13.6, "mean_absolute_difference_in_changes_between_members_as_percent_of_their_mean_size": null}, "PBEsol against r²SCAN+rVV10": {"on_each_member's_sign": {"agree": 3, "disagree": 0}, "on_each_pair's_order": {"agree": 0, "disagree": 0, "too_close_to_tell": 3}, "mean_difference": 0.0147, "mean_absolute_difference_as_percent_of_the_mean_size": 2.2, "mean_absolute_difference_in_changes_between_members_as_percent_of_their_mean_size": null}, "LDA against r²SCAN+rVV10": {"on_each_member's_sign": {"agree": 3, "disagree": 0}, "on_each_pair's_order": {"agree": 0, "disagree": 0, "too_close_to_tell": 3}, "mean_difference": -0.195, "mean_absolute_difference_as_percent_of_the_mean_size": 28.0, "mean_absolute_difference_in_changes_between_members_as_percent_of_their_mean_size": null}, "one-shot HSE06 against r²SCAN+rVV10": {"on_each_member's_sign": {"agree": 3, "disagree": 0}, "on_each_pair's_order": {"agree": 0, "disagree": 0, "too_close_to_tell": 3}, "mean_difference": 0.0207, "mean_absolute_difference_as_percent_of_the_mean_size": 3.0, "mean_absolute_difference_in_changes_between_members_as_percent_of_their_mean_size": null}, "HSE06 against r²SCAN+rVV10": {"on_each_member's_sign": {"agree": 3, "disagree": 0}, "on_each_pair's_order": {"agree": 0, "disagree": 0, "too_close_to_tell": 3}, "mean_difference": 0.0153, "mean_absolute_difference_as_percent_of_the_mean_size": 2.2, "mean_absolute_difference_in_changes_between_members_as_percent_of_their_mean_size": null}}}, {"quantity": "the film's energy over the compound's usual crystal, against free HF at 0 K, in meV per cation", "methods_and_checks": ["Single points, in VASP unless another code is named, on r²SCAN+rVV10 structures that the learned potential PET-MAD searched, at 0 K with static nuclei. One-shot HSE06 is HSE06's energy and levels on r²SCAN+rVV10's orbitals, without self-consistency. It hasn't been checked against measurements. A search with twice the effort, from another seed, found a lower form, by over 0.02 J/m², in 3 of 34 films with an ending or moved ions that keep their phase. The largest gain was 0.09 J/m², or 8% of their mean surface energy. The records give the forms so found, but a film with no such start may have missed as much."], "members": [{"member": "HfO2", "r²SCAN+rVV10": -189.8, "r²SCAN": -216.9, "PBEsol": -189.9, "LDA": -250.1, "one-shot HSE06": -185.9, "HSE06": -187.2}, {"member": "ZrO2", "r²SCAN+rVV10": -194.9, "r²SCAN": -220.0, "PBEsol": -187.6, "LDA": -244.8, "one-shot HSE06": -187.7, "HSE06": -189.4}, {"member": "Hf0.5Zr0.5O2", "r²SCAN+rVV10": -192.8, "r²SCAN": -219.5, "PBEsol": -187.7, "LDA": -244.8, "one-shot HSE06": -187.0, "HSE06": -188.5}], "agreement": {"margin": 3.0, "all methods": {"on_each_member's_sign": {"agree": 3, "disagree": 0}, "on_each_pair's_order": {"agree": 0, "disagree": 1, "too_close_to_tell": 2}}, "r²SCAN against r²SCAN+rVV10": {"on_each_member's_sign": {"agree": 3, "disagree": 0}, "on_each_pair's_order": {"agree": 1, "disagree": 0, "too_close_to_tell": 2}, "mean_difference": -26.3, "mean_absolute_difference_as_percent_of_the_mean_size": 13.7, "mean_absolute_difference_in_changes_between_members_as_percent_of_their_mean_size": 39.2}, "PBEsol against r²SCAN+rVV10": {"on_each_member's_sign": {"agree": 3, "disagree": 0}, "on_each_pair's_order": {"agree": 0, "disagree": 0, "too_close_to_tell": 3}, "mean_difference": 4.1, "mean_absolute_difference_as_percent_of_the_mean_size": 2.2, "mean_absolute_difference_in_changes_between_members_as_percent_of_their_mean_size": 145.1}, "LDA against r²SCAN+rVV10": {"on_each_member's_sign": {"agree": 3, "disagree": 0}, "on_each_pair's_order": {"agree": 0, "disagree": 1, "too_close_to_tell": 2}, "mean_difference": -54.1, "mean_absolute_difference_as_percent_of_the_mean_size": 28.1, "mean_absolute_difference_in_changes_between_members_as_percent_of_their_mean_size": 203.9}, "one-shot HSE06 against r²SCAN+rVV10": {"on_each_member's_sign": {"agree": 3, "disagree": 0}, "on_each_pair's_order": {"agree": 0, "disagree": 0, "too_close_to_tell": 3}, "mean_difference": 5.63, "mean_absolute_difference_as_percent_of_the_mean_size": 2.9, "mean_absolute_difference_in_changes_between_members_as_percent_of_their_mean_size": 64.7}, "HSE06 against r²SCAN+rVV10": {"on_each_member's_sign": {"agree": 3, "disagree": 0}, "on_each_pair's_order": {"agree": 0, "disagree": 0, "too_close_to_tell": 3}, "mean_difference": 4.13, "mean_absolute_difference_as_percent_of_the_mean_size": 2.1, "mean_absolute_difference_in_changes_between_members_as_percent_of_their_mean_size": 56.9}}}, {"quantity": "the film's gap, in eV", "methods_and_checks": ["Single points, in VASP unless another code is named, on r²SCAN+rVV10 structures that the learned potential PET-MAD searched, at 0 K with static nuclei. One-shot HSE06 is HSE06's energy and levels on r²SCAN+rVV10's orbitals, without self-consistency. The crystals' ionisation energies in HSE06, one-shot or self-consistent, against 9 from photoemission on oxides and GaN: 7% off on average (our mark is 10%), and 3 are too large in size; the changes between them are 71% off (mark 50%), and 24 of 27 go the right way. This missed our marks. A search with twice the effort, from another seed, found a lower form, by over 0.02 J/m², in 3 of 34 films with an ending or moved ions that keep their phase. The largest gain was 0.09 J/m², or 8% of their mean surface energy. The records give the forms so found, but a film with no such start may have missed as much. With hydrogen on the faces, the levels depend on which of several nearly tied arrangements is lowest. In 33 of our first 94 watered films with several forms, those within 0.1 eV of each other differed by over 0.5 eV in the vacuum's step, and by up to 1.9 eV, or 30% of an ionisation energy. One-shot gaps are wider than self-consistent ones by 10% in TiO2, 32% in CeO2, and within 5% of them in our other compounds that had both."], "members": [{"member": "HfO2", "r²SCAN+rVV10": 4.66, "one-shot HSE06": 5.87, "HSE06": 5.78}, {"member": "ZrO2", "r²SCAN+rVV10": 4.49, "one-shot HSE06": 5.68, "HSE06": 5.59}, {"member": "Hf0.5Zr0.5O2", "r²SCAN+rVV10": 4.62, "one-shot HSE06": 5.84, "HSE06": 5.75}], "agreement": {"margin": 0.05, "all methods": {"on_each_member's_sign": {"agree": 3, "disagree": 0}, "on_each_pair's_order": {"agree": 2, "disagree": 0, "too_close_to_tell": 1}}, "one-shot HSE06 against r²SCAN+rVV10": {"on_each_member's_sign": {"agree": 3, "disagree": 0}, "on_each_pair's_order": {"agree": 2, "disagree": 0, "too_close_to_tell": 1}, "mean_difference": 1.21, "mean_absolute_difference_as_percent_of_the_mean_size": 26.3, "mean_absolute_difference_in_changes_between_members_as_percent_of_their_mean_size": 17.6}, "HSE06 against r²SCAN+rVV10": {"on_each_member's_sign": {"agree": 3, "disagree": 0}, "on_each_pair's_order": {"agree": 2, "disagree": 0, "too_close_to_tell": 1}, "mean_difference": 1.12, "mean_absolute_difference_as_percent_of_the_mean_size": 24.3, "mean_absolute_difference_in_changes_between_members_as_percent_of_their_mean_size": 17.6}}}, {"quantity": "the crystal's ionisation energy through the film's faces, as their mean, in eV", "methods_and_checks": ["Single points, in VASP unless another code is named, on r²SCAN+rVV10 structures that the learned potential PET-MAD searched, at 0 K with static nuclei. One-shot HSE06 is HSE06's energy and levels on r²SCAN+rVV10's orbitals, without self-consistency. The crystals' ionisation energies in HSE06, one-shot or self-consistent, against 9 from photoemission on oxides and GaN: 7% off on average (our mark is 10%), and 3 are too large in size; the changes between them are 71% off (mark 50%), and 24 of 27 go the right way. This missed our marks. A search with twice the effort, from another seed, found a lower form, by over 0.02 J/m², in 3 of 34 films with an ending or moved ions that keep their phase. The largest gain was 0.09 J/m², or 8% of their mean surface energy. The records give the forms so found, but a film with no such start may have missed as much. With hydrogen on the faces, the levels depend on which of several nearly tied arrangements is lowest. In 33 of our first 94 watered films with several forms, those within 0.1 eV of each other differed by over 0.5 eV in the vacuum's step, and by up to 1.9 eV, or 30% of an ionisation energy. One-shot gaps are wider than self-consistent ones by 10% in TiO2, 32% in CeO2, and within 5% of them in our other compounds that had both."], "members": [{"member": "HfO2", "r²SCAN+rVV10": 7.64, "one-shot HSE06": 8.37, "HSE06": 8.42}, {"member": "ZrO2", "r²SCAN+rVV10": 7.5, "one-shot HSE06": 8.24, "HSE06": 8.28}, {"member": "Hf0.5Zr0.5O2", "r²SCAN+rVV10": 7.47, "one-shot HSE06": 8.2, "HSE06": 8.24}], "agreement": {"margin": 0.05, "all methods": {"on_each_member's_sign": {"agree": 3, "disagree": 0}, "on_each_pair's_order": {"agree": 2, "disagree": 0, "too_close_to_tell": 1}}, "one-shot HSE06 against r²SCAN+rVV10": {"on_each_member's_sign": {"agree": 3, "disagree": 0}, "on_each_pair's_order": {"agree": 2, "disagree": 0, "too_close_to_tell": 1}, "mean_difference": 0.733, "mean_absolute_difference_as_percent_of_the_mean_size": 9.7, "mean_absolute_difference_in_changes_between_members_as_percent_of_their_mean_size": 5.9}, "HSE06 against r²SCAN+rVV10": {"on_each_member's_sign": {"agree": 3, "disagree": 0}, "on_each_pair's_order": {"agree": 2, "disagree": 0, "too_close_to_tell": 1}, "mean_difference": 0.777, "mean_absolute_difference_as_percent_of_the_mean_size": 10.3, "mean_absolute_difference_in_changes_between_members_as_percent_of_their_mean_size": 5.9}}}, {"quantity": "the energy of the change from the bare film, against free HF at 0 K, in eV for each (HF taken up)", "methods_and_checks": ["Single points, in VASP unless another code is named, on r²SCAN+rVV10 structures that the learned potential PET-MAD searched, at 0 K with static nuclei. One-shot HSE06 is HSE06's energy and levels on r²SCAN+rVV10's orbitals, without self-consistency. It hasn't been checked against measurements. A search with twice the effort, from another seed, found a lower form, by over 0.02 J/m², in 3 of 34 films with an ending or moved ions that keep their phase. The largest gain was 0.09 J/m², or 8% of their mean surface energy. The records give the forms so found, but a film with no such start may have missed as much."], "members": [{"member": "HfO2", "r²SCAN+rVV10": -2.242, "r²SCAN": -2.105, "PBEsol": -1.968, "LDA": -2.386, "one-shot HSE06": -1.888, "HSE06": -1.888}, {"member": "ZrO2", "r²SCAN+rVV10": -2.114, "r²SCAN": -1.984, "PBEsol": -1.859, "LDA": -2.275, "one-shot HSE06": -1.8, "HSE06": -1.805}, {"member": "Hf0.5Zr0.5O2", "r²SCAN+rVV10": -2.177, "r²SCAN": -2.046, "PBEsol": -1.908, "LDA": -2.317, "one-shot HSE06": -1.843, "HSE06": -1.845}], "agreement": {"margin": 0.03, "all methods": {"on_each_member's_sign": {"agree": 3, "disagree": 0}, "on_each_pair's_order": {"agree": 3, "disagree": 0}}, "r²SCAN against r²SCAN+rVV10": {"on_each_member's_sign": {"agree": 3, "disagree": 0}, "on_each_pair's_order": {"agree": 3, "disagree": 0}, "mean_difference": 0.133, "mean_absolute_difference_as_percent_of_the_mean_size": 6.1, "mean_absolute_difference_in_changes_between_members_as_percent_of_their_mean_size": 5.5}, "PBEsol against r²SCAN+rVV10": {"on_each_member's_sign": {"agree": 3, "disagree": 0}, "on_each_pair's_order": {"agree": 3, "disagree": 0}, "mean_difference": 0.266, "mean_absolute_difference_as_percent_of_the_mean_size": 12.2, "mean_absolute_difference_in_changes_between_members_as_percent_of_their_mean_size": 14.8}, "LDA against r²SCAN+rVV10": {"on_each_member's_sign": {"agree": 3, "disagree": 0}, "on_each_pair's_order": {"agree": 3, "disagree": 0}, "mean_difference": -0.148, "mean_absolute_difference_as_percent_of_the_mean_size": 6.8, "mean_absolute_difference_in_changes_between_members_as_percent_of_their_mean_size": 16.4}, "one-shot HSE06 against r²SCAN+rVV10": {"on_each_member's_sign": {"agree": 3, "disagree": 0}, "on_each_pair's_order": {"agree": 3, "disagree": 0}, "mean_difference": 0.334, "mean_absolute_difference_as_percent_of_the_mean_size": 15.3, "mean_absolute_difference_in_changes_between_members_as_percent_of_their_mean_size": 31.3}, "HSE06 against r²SCAN+rVV10": {"on_each_member's_sign": {"agree": 3, "disagree": 0}, "on_each_pair's_order": {"agree": 3, "disagree": 0}, "mean_difference": 0.332, "mean_absolute_difference_as_percent_of_the_mean_size": 15.2, "mean_absolute_difference_in_changes_between_members_as_percent_of_their_mean_size": 35.2}}}, {"quantity": "the mean surface stress, in N/m", "methods_and_checks": ["Single points, in VASP unless another code is named, on r²SCAN+rVV10 structures that the learned potential PET-MAD searched, at 0 K with static nuclei. One-shot HSE06 is HSE06's energy and levels on r²SCAN+rVV10's orbitals, without self-consistency. It hasn't been checked against measurements. A search with twice the effort, from another seed, found a lower form, by over 0.02 J/m², in 3 of 34 films with an ending or moved ions that keep their phase. The largest gain was 0.09 J/m², or 8% of their mean surface energy. The records give the forms so found, but a film with no such start may have missed as much."], "members": [{"member": "HfO2", "r²SCAN+rVV10": -0.94}, {"member": "ZrO2", "r²SCAN+rVV10": 0.69}, {"member": "Hf0.5Zr0.5O2", "r²SCAN+rVV10": 0.62}]}]}